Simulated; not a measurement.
{"material": "A free film of polar orthorhombic (Pca2₁) ZrO2 with (101) faces, 12 layers of cations thick, in a 1×2 cell, at its crystal's own lattice, with 1 × (O²⁻ added on the polarisation's positive face and O²⁻ taken off on its negative one) in the cell", "series": ["A free film of polar orthorhombic (Pca2₁) ZrO2 with (101) faces, in a 1×2 cell, at its crystal's own lattice, with 1 × (O²⁻ added on the polarisation's positive face and O²⁻ taken off on its negative one) in the cell. What changes is the thickness.", "A free film of a compound in the phase polar orthorhombic (Pca2₁) with (101) faces, 12 layers of cations thick, in a 1×2 cell, at its crystal's own lattice, with 1 × (O²⁻ added on the polarisation's positive face and O²⁻ taken off on its negative one) in the cell. What changes is the compound."], "method": "Plane-wave PAW DFT in VASP 6.6.1, with static nuclei and a 600 eV cutoff, on a neutral periodic film of Zr48O96 with 14 Å of vacuum and a dipole correction. It was cut from the crystal's r²SCAN+rVV10 structure (indexed on a cell of 5.273, 5.062 and 5.085 Å at 90.0°, 90.0° and 90.0°), with a face of 5.062 × 14.651 Å at 90.0°. Energies are on a 2×1 k-mesh that is shifted off Γ. Levels are on a 2×1 one with Γ, which can miss a band's edge, and so are HSE06's energies, as differences from r²SCAN+rVV10's. One-shot HSE06 is HSE06's energy and levels on r²SCAN+rVV10's orbitals, without self-consistency. There is no vibrational energy, substrate or electrode. The learned potential PET-MAD, with an electrostatic term of ours, relaxed 738 arrangements of a face on 1 cut of the crystal, with the inside held, and then 30 whole films. It also relaxed 9 starts made from the forms that like films take at another thickness or strain, in a smaller cell or in a like compound. With steps from PET-MAD, r²SCAN+rVV10 relaxed 3 structures, and this is the lowest that keeps the phase. The others ended +0.06 and +0.06 eV from it. No larger cell was searched, and no other phase unless this film or a like one fell into it. Its cations were cut only as they can be in the face's smallest cell. Every atom was free, with no symmetry. The other functionals' values are single points on that structure and on its crystal's. By our own marks, a film keeps its phase if at most a twentieth of its middle layers' bonds break, as few are new, and as vectors they lie within 0.35 Å of the crystal's on average. A bond that moves by over 1.2 Å counts as broken.", "known_errors": ["We have no measured energy for this sort of ending.", "The crystals' ionisation energies in HSE06, one-shot or self-consistent, against 9 from photoemission on oxides and GaN: 7% off on average (our mark is 10%), and 3 are too large in size; the changes between them are 71% off (mark 50%), and 24 of 27 go the right way. This missed our marks.", "A search with twice the effort, from another seed, found a lower form, by over 0.02 J/m², in 3 of 34 films with an ending or moved ions that keep their phase. The largest gain was 0.09 J/m², or 8% of their mean surface energy.", "The records give the forms so found, but a film with no such start may have missed as much.", "In PBEsol, Quantum ESPRESSO's energies for each area differ from VASP's by 1.1% on average, in 82 of our bare films.", "On average over the 319 of our bare ZrO2 films that had both, one-shot HSE06 differs from self-consistent HSE06 by 0.2% in the energy for each area, +0.05 eV (+0.6%) in the ionisation energy and +0.12 eV (+2.4%) in the gap."], "doubts": ["Some of these results are doubtful; see the notes after them."], "thickness_at_the_crystal's_density_nm": 2.2, "r²SCAN+rVV10_phase": "Of the 162 bonds that its middle has as cut, it has broken 0, and it has made 0 new. As vectors they lie 0.04 Å from the crystal's. The coordination there is 6.8. So it keeps its phase.", "energies": {"about": "The film's energy over that of its crystal, for the area of its two faces, so it's their mean.", "surface_energy_J_per_m2": {"r²SCAN+rVV10": 1.96, "r²SCAN": 1.722, "PBEsol": 1.619, "LDA": 1.865, "one-shot HSE06": 1.621, "spread_as_percent_of_the_main_value": 17}, "the_compound's_usual_phase": "monoclinic (P2₁/c)", "the_film's_energy_over_that_phase's_crystal_meV_per_cation": {"r²SCAN+rVV10": 412.9, "r²SCAN": 382.2, "PBEsol": 364.6, "LDA": 399.8, "one-shot HSE06": 375.0}, "its_own_crystal's_part_of_that_meV_per_cation": {"r²SCAN+rVV10": 34.8, "r²SCAN": 50.0, "PBEsol": 52.3, "LDA": 40.1, "one-shot HSE06": 62.4}, "energy_of_the_change_from_the_bare_film_eV": {"for": "each pair of charges", "r²SCAN+rVV10": 0.47, "r²SCAN": 0.388, "PBEsol": 0.68, "LDA": 1.224, "one-shot HSE06": 0.616, "methods_agree_on_the_sign": "yes"}}, "r²SCAN+rVV10_stress": {"about": "The film's stress beyond its crystal's, as the mean of its two faces. It's positive where a face would shrink, and x is along the cell's first axis.", "surface_stress_N_per_m": {"xx": -1.07, "yy": 4.0, "xy": -0.61}}, "r²SCAN+rVV10_polarisation": {"the_crystal's_bound_charge_by_formal_charges": "1.82 e on each face of the cell (39 μC/cm²), positive on the bottom", "opposite_charge_of_the_moved_ions_e": 2, "cations'_mean_shift_against_the_anions_along_x_y_and_the_normal_A": {"in_the_crystal": [0.0, -0.201, -0.208], "in_the_film's_middle": [0.0, -0.207, -0.224]}, "about_that_shift": "The film's is the crystal's, plus the mean change in each middle cation's offset from the centre of the 8 anions that are its nearest in the unstrained crystal.", "that_shift_in_the_middle_along_the_crystal's_as_percent_of_it": 106}, "levels_eV": {"the_top's_vacuum_over_the_bottom's": {"r²SCAN+rVV10": -0.59, "r²SCAN": -0.59, "PBEsol": -0.52, "LDA": -0.51}, "about_the_edges": "Against the vacuum beside each face. The film's own edges are its last filled and first empty levels, wherever in the film they lie. The crystal's edges are those of the bulk, placed by the mean potential at the middle layers' cations, so they leave out surface states and confinement.", "the_film's_own_edges": {"r²SCAN+rVV10": {"top": {"ionisation_energy": 6.06, "electron_affinity": 2.31}, "bottom": {"ionisation_energy": 6.65, "electron_affinity": 2.9}, "gap": 3.75}, "one-shot HSE06": {"top": {"ionisation_energy": 6.81, "electron_affinity": 1.86}, "bottom": {"ionisation_energy": 7.4, "electron_affinity": 2.45}, "gap": 4.95}}, "the_crystal's_edges": {"r²SCAN+rVV10": {"top": {"ionisation_energy": 6.32, "electron_affinity": 1.94}, "bottom": {"ionisation_energy": 6.91, "electron_affinity": 2.52}, "gap": 4.38}, "one-shot HSE06": {"top": {"ionisation_energy": 7.06, "electron_affinity": 1.46}, "bottom": {"ionisation_energy": 7.65, "electron_affinity": 2.05}, "gap": 5.6}}}, "r²SCAN+rVV10_structure": {"about": "Coordinations are Hoppe's effective ones, with their weighted bond lengths. An anion's charge is Bader's, with its hydrogens'. A face's anions are those down to 1.2 Å under its outer layer of cations.", "space_group_within_0.05_A": "P1", "its_cut_leaves_two_like_faces": false, "the_crystal": {"coordination": 6.8, "bond_A": 2.148, "bader_charge_e": 2.68, "anions": ["8 O on 3 cations at 2.12 Å, -1.33 e", "8 O on 4 cations at 2.19 Å, -1.35 e"]}, "layers_of_cations_from_the_top": {"coordination": [5.0, 6.2, 6.7, 6.8, 6.7, 6.8, 6.8, 6.8, 6.8, 6.7, 6.3, 4.8], "bond_A": [2.074, 2.13, 2.148, 2.148, 2.148, 2.149, 2.149, 2.15, 2.149, 2.15, 2.142, 2.049], "bader_charge_e": [2.6, 2.67, 2.68, 2.68, 2.68, 2.68, 2.68, 2.68, 2.68, 2.67, 2.66, 2.58]}, "spacings_between_them_A": [1.68, 1.898, 1.823, 1.836, 1.824, 1.833, 1.826, 1.831, 1.798, 1.97, 1.478], "their_changes_from_the_crystal's_percent": [-8.2, 3.7, -0.4, 0.3, -0.3, 0.2, -0.2, 0.0, -1.8, 7.6, -19.3], "each_face's_anions_and_any_foreign_ones_inside": {"top": ["3 O on 2 cations at 2.03 Å, -1.28 e", "6 O on 3 cations at 2.14 Å, -1.32 e"], "bottom": ["5 O on 2 cations at 2.01 Å, -1.26 e", "4 O on 3 cations at 2.14 Å, -1.33 e"]}, "cell_A": [[5.062, 0.0, 0.0], [0.0, 14.651, 0.0], [0.0, 0.0, 36.0]], "fractional_positions": {"O": "0.8737 0.4659 0.8049; 0.6729 0.9844 0.7928; 0.4994 0.2252 0.7865; 0.5779 0.7181 0.7835; 0.0808 0.7895 0.7804; 0.9781 0.2481 0.7772; 0.4461 0.4798 0.7751; 0.0987 0.0845 0.7552; 0.0496 0.5972 0.7520; 0.4587 0.8554 0.7325; 0.4475 0.3452 0.7309; 0.9258 0.4012 0.7304; 0.5473 0.1077 0.7290; 0.9356 0.9066 0.7278; 0.5202 0.6080 0.7274; 0.9317 0.7292 0.7031; 0.9374 0.2220 0.7009; 0.5374 0.4754 0.6811; 0.5481 0.9793 0.6792; 0.0600 0.5367 0.6778; 0.4627 0.7392 0.6777; 0.0747 0.0369 0.6776; 0.4691 0.2338 0.6760; 0.0676 0.3560 0.6516; 0.0738 0.8581 0.6510; 0.4593 0.6066 0.6306; 0.4574 0.1060 0.6283; 0.9264 0.6700 0.6280; 0.9299 0.1659 0.6264; 0.5354 0.3652 0.6262; 0.5406 0.8652 0.6255; 0.9286 0.4867 0.6007; 0.9289 0.9861 0.5997; 0.5385 0.7352 0.5788; 0.5391 0.2357 0.5786; 0.0697 0.2978 0.5766; 0.0734 0.7981 0.5766; 0.4608 0.4957 0.5756; 0.4618 0.9934 0.5744; 0.0717 0.6168 0.5503; 0.0704 0.1153 0.5490; 0.4595 0.3662 0.5282; 0.4611 0.8641 0.5273; 0.9272 0.4288 0.5260; 0.9283 0.9265 0.5250; 0.5370 0.1233 0.5243; 0.5392 0.6248 0.5243; 0.9278 0.2457 0.4992; 0.9246 0.7461 0.4991; 0.5391 0.4963 0.4770; 0.5385 0.9932 0.4766; 0.0737 0.5601 0.4753; 0.4606 0.2532 0.4743; 0.0701 0.0557 0.4743; 0.4577 0.7534 0.4726; 0.0719 0.3767 0.4495; 0.0733 0.8742 0.4472; 0.4606 0.1234 0.4266; 0.4604 0.6257 0.4249; 0.9247 0.1876 0.4248; 0.5371 0.3831 0.4242; 0.9262 0.6900 0.4237; 0.5416 0.8817 0.4213; 0.9178 0.5069 0.3995; 0.9310 0.0042 0.3964; 0.5370 0.2546 0.3769; 0.0740 0.3210 0.3755; 0.5506 0.7535 0.3726; 0.4490 0.5107 0.3726; 0.4632 0.0118 0.3721; 0.0795 0.8191 0.3707; 0.0827 0.1368 0.3509; 0.0865 0.6391 0.3480; 0.4592 0.3845 0.3262; 0.9147 0.4548 0.3254; 0.5399 0.1440 0.3220; 0.4687 0.8840 0.3220; 0.9201 0.9544 0.3202; 0.5624 0.6297 0.3198; 0.9053 0.2663 0.3036; 0.0371 0.7991 0.2844; 0.0917 0.5991 0.2755; 0.0664 0.0964 0.2748; 0.5162 0.0189 0.2742; 0.5177 0.7551 0.2739; 0.4408 0.2745 0.2730; 0.5285 0.5017 0.2681; 0.0960 0.4056 0.2575; 0.9183 0.9572 0.2312; 0.8572 0.2526 0.2297; 0.4171 0.8904 0.2263; 0.8669 0.7410 0.2213; 0.4071 0.1483 0.2192; 0.3904 0.6429 0.2168; 0.8662 0.5470 0.2128; 0.3290 0.3922 0.1951", "Zr": "0.7151 0.5834 0.7796; 0.7450 0.1175 0.7777; 0.7221 0.3618 0.7774; 0.7461 0.8524 0.7747; 0.2538 0.2214 0.7375; 0.2591 0.7228 0.7374; 0.2593 0.4831 0.7256; 0.2629 0.9853 0.7223; 0.7287 0.3451 0.6818; 0.7357 0.8474 0.6808; 0.7298 0.6160 0.6761; 0.7322 0.1161 0.6733; 0.2650 0.4774 0.6311; 0.2701 0.9765 0.6289; 0.2688 0.7432 0.6249; 0.2671 0.2436 0.6245; 0.7329 0.6073 0.5801; 0.7314 0.1062 0.5788; 0.7321 0.3737 0.5738; 0.7342 0.8715 0.5727; 0.2664 0.2366 0.5293; 0.2665 0.7360 0.5286; 0.2673 0.5038 0.5228; 0.2657 0.0010 0.5220; 0.7314 0.3667 0.4789; 0.7323 0.8642 0.4771; 0.7326 0.1314 0.4722; 0.7314 0.6331 0.4710; 0.2660 0.4967 0.4276; 0.2681 0.9935 0.4271; 0.2642 0.2619 0.4225; 0.2677 0.7609 0.4189; 0.7306 0.1258 0.3774; 0.7341 0.6219 0.3748; 0.7275 0.3925 0.3722; 0.7385 0.8915 0.3683; 0.2626 0.2557 0.3288; 0.2927 0.7478 0.3244; 0.2592 0.0235 0.3223; 0.2738 0.5217 0.3175; 0.7449 0.3826 0.2802; 0.7213 0.8849 0.2710; 0.7089 0.1585 0.2684; 0.7301 0.6331 0.2545; 0.2332 0.7657 0.2319; 0.2555 0.0215 0.2313; 0.2317 0.2858 0.2245; 0.2237 0.5117 0.2222"}}, "notes_on_the_results": {"doubts": ["The bare film leaves this phase, so the energy of the change from it includes that, and is only rough. "]}, "run_times": ["a crystal's r²SCAN+rVV10 relaxation in VASP, with steps from PET-MAD, 2 runs (12 atoms): 274 to 1,361 s each on 16 vCPUs (AMD EPYC).", "a search of the faces with the learned potential PET-MAD, 5 runs (72 to 144 atoms): 429 to 1,030 s each on 16 vCPUs (AMD EPYC, Intel Xeon).", "a film's r²SCAN+rVV10 relaxation in VASP, with steps from PET-MAD, 3 runs (144 atoms): 2,683 to 3,708 s each on 32 vCPUs (AMD EPYC, Intel Xeon).", "relaxations with the learned potential PET-MAD, 7 runs (72 to 144 atoms): 66 to 191 s each on 8 vCPUs (AMD EPYC, Intel Xeon).", "a film's single points in VASP, in r²SCAN+rVV10, r²SCAN, PBEsol and the LDA, with Bader's charges by critic2 (144 atoms): 8,405 s on 32 vCPUs (AMD EPYC).", "a film's one-shot HSE06 single point in VASP, after one in r²SCAN+rVV10 (144 atoms): 3,920 s on 32 vCPUs (AMD EPYC).", "a crystal's single points in VASP, in r²SCAN+rVV10, r²SCAN, PBEsol and the LDA, with Bader's charges by critic2, 3 runs (12 to 24 atoms): 179 to 388 s each on 16 vCPUs (AMD EPYC).", "a crystal's one-shot HSE06 single point in VASP, after one in r²SCAN+rVV10 (24 atoms): 204 s on 16 vCPUs (AMD EPYC).", "a crystal's one-shot HSE06 single point in VASP, after one in r²SCAN+rVV10, 3 runs (12 atoms): 143 to 197 s each on 8 vCPUs (AMD EPYC, Intel Xeon).", "a film's r²SCAN+rVV10 relaxation in VASP, with steps from PET-MAD, 28 runs (72 atoms): 659 to 6,492 s each on 16 vCPUs (AMD EPYC, Intel Xeon).", "a film's single points in VASP, in r²SCAN+rVV10, r²SCAN, PBEsol and the LDA, with Bader's charges by critic2 (72 atoms): 1,325 s on 16 vCPUs (AMD EPYC).", "a film's one-shot HSE06 single point in VASP, after one in r²SCAN+rVV10 (72 atoms): 1,826 s on 16 vCPUs (Intel Xeon).", "a crystal's single points in VASP, in r²SCAN+rVV10, r²SCAN, PBEsol and the LDA, with Bader's charges by critic2 (12 atoms): 180 s on 8 vCPUs (AMD EPYC)."]}